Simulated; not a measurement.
{"formula": "MgTi4SnC2", "space_group": "P-6m2", "property": "optical response and colour of a metal", "method": {"name": "r²SCAN", "program": "dft", "known_error": "In our tests on 21 metals, its reflectance near 633 nm missed the measured one by 4 percentage points in the median, but by 19 to 28 in copper, TiN and AuAl₂, and in an earlier test by 38 in VN."}, "notes": ["The spectrum is that of independent particles, without local fields or spin–orbit coupling. The free electrons' damping isn't calculated, but taken as 0.1 eV. The transitions between bands are smeared by 0.1 eV, and their lifetimes, which would smooth peaks and dips, are left out.", "A reflectance is a flat surface's at normal incidence, and the colour is that of its mirror reflection in daylight. They and ε are means over polarisations. The film is free-standing and has that mean ε, and the sunlight is AM1.5G. The sphere is far smaller than the wavelength, and a value for a range is a mean over photon energy. The dip is the lowest clear local minimum from 390 to 750 nm, and its place is only rough.", "The lowest plasmon is taken as the first energy at which ε₁ rises through zero with an ε₂ under 2, or under 5 if that zero is sharp. The strongest peak of energy loss can lie far higher. Over 8 eV ε₁ often grazes zero, so the plasmon can be many eV wide, and another zero could have counted. Its energy hasn't been tested against measurement."], "structure": {"cell": {"a": 3.132, "c": 14.307}, "sites": [["Mg", "1a", 0, 0, 0], ["Ti", "2g", 0, 0, 0.3363], ["Ti", "2h", "1/3", "2/3", 0.1806], ["Sn", "1d", "1/3", "2/3", 0.5], ["C", "2i", "2/3", "1/3", 0.2577]], "relaxed_in": "r²SCAN", "starting_structure": "a calculated one from the Open Quantum Materials Database"}, "values": {"unscreened_plasma_energy_of_free_electrons_eV": 3.31, "least_unscreened_plasma_energy_over_polarisations_eV": 1.37, "polarisation_of_plasmon_and_onset": "across c", "lowest_plasmon_eV": 15.89, "interband_onset_eV": null, "reflectance_percent": {"450 nm": 39, "550 nm": 46, "633 nm": 51, "650 nm": 52}, "permittivity_at_633_nm": {"ε1": -0.02, "ε2": 17}, "dip_in_reflectance": {"wavelength_nm": 460, "reflectance_percent": 39}, "interband_ε2": {"0.5 eV": 61, "0.75 eV": 43, "1 eV": 33, "1.25 eV": 22, "1.5 eV": 18, "2 eV": 16, "3 eV": 14, "5 eV": 10}, "plasmonic_quality_−ε1/ε2_at_633_nm": 0.0, "colour_CIELAB": {"L*": 74, "a*": 3, "b*": 7, "C*": 7}, "sunlight_absorbed_by_an_opaque_piece_percent": 47, "daylight_through_a_10_nm_film_percent": 31, "width_of_hyperbolic_range_eV": 0.0, "absorption_of_a_small_sphere_in_water_um2_per_um3": {"400 to 700 nm": 15, "700 to 1350 nm": 5.9}, "mean_interband_ε2_from_800_to_2500_nm": 34}, "ground_state": {"method": "r²SCAN", "program": "dft", "energy_above_hull_meV_per_atom": 35, "magnetic_order": "none"}, "notes_on_the_results": {"notes": ["The free electrons' plasma energy is 3.31 eV (3.9 across c and 1.4 along c). The plasmon is given for light polarised across c, where the crystal conducts best. That polarisation's ε₁ first rises through zero at 1.45 eV, but with an ε₂ of 17 that is too damped to count as a plasmon. The lowest zero that is sharp, or has little loss, is the plasmon at 15.89 eV.", "Up to 8 eV, the mean ε₂ of the transitions between bands has local peaks of 15 at 4.4 eV and 13 at 5.4 eV. For light polarised across c, the ε₂ of the transitions between bands is already over 1 at 0.3 eV, the lowest energy that is looked at, so no onset is given. A clear window, in which it stays under 1 just above the plasmon, is looked for only where the plasmon lies under 5 eV.", "At 633 nm, by axis, ε is −1.4 + 16i across c and 2.7 + 18i along c.", "The absorption of a small sphere of it in water has no strong, clear peak between 0.5 and 5 eV, but rises to 47 μm² per μm³ by 5 eV. The sphere's plasmon needs ε₁ near −3.5 and a small ε₂.", "From 0.71 eV to 1.44 eV, ε₁ is negative for one polarisation and positive for another, and that is the widest of several such stretches. But to count as hyperbolic it has to be larger in size than ε₂ in both, and no such range is 0.05 eV wide. Within that stretch it comes nearest at 1.22 eV, where ε is −7.5 + 24i across c and 6.8 + 22i along c."]}, "run_times": {"this_property": ["r²SCAN single point with independent-particle optics (8 atoms, 588 k-points, 99 bands, k·p interpolation between the k-points): 42 s on 4 vCPUs (AMD EPYC)."]}}